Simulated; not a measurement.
{"formula": "Y2MnCrO6", "space_group": "P2_1/c", "property": "electronic permittivity and Born charges", "method": {"name": "HSE06 perturbation theory, with the ions held, on the structure from r²SCAN+U (U = 1.7 eV on Mn and 1 eV on Cr), in its magnetic order and averaged over that order's domains", "program": "dft", "known_error": "In our tests of HSE06 on 15 magnetic insulators, beside four in which it gave no value or didn't finish, the electronic permittivity was typically 6% from the measured one, and no crystal's mean error was much over 10%, except in two compounds of Eu, whose values were 20 and 51% too high."}, "notes": ["The indices and the reflectance, at normal incidence, hold well below the gap and above the vibrations, and the polarisability is by Clausius and Mossotti's relation. A single permittivity is a mean over directions, and the single index and the reflectance follow from the mean electronic permittivity. The principal indices are listed lowest first, and the birefringence is their spread.", "Tensors have x along a and y in the plane of a and b, and a Born tensor is that of the atom at its site's listed position, with a row for each direction of the field. An element's sites are numbered in the structure's order.", "The structure's stability wasn't tested in HSE06.", "The remaining notes are on the crystal's structure and ground state.", "In our tests on oxides, the gap in r²SCAN with a U missed measured ones by 0.5 eV on average, and was about as often too wide as too narrow.", "r²SCAN+U can choose the wrong magnetic order, or give one to a crystal that really has none."], "caution": "Some of these results are doubtful; see the notes after them.", "values": {"electronic_permittivity": 4.76, "refractive_index": 2.18, "principal_refractive_indices": [2.15, 2.179, 2.216], "birefringence": 0.066, "reflectance_below_the_gap": 0.138, "electronic_polarisability_Å3_per_formula_unit": 14.7, "electronic_permittivity_tensor": [[4.68, 0, -0.11], [0, 4.75, 0], [-0.11, 0, 4.85]], "born_charges_e": [{"site": "Y", "mean": 3.83, "tensor": [[3.91, -0.3, -0.08], [-0.12, 3.86, 0.06], [-0.11, -0.08, 3.72]]}, {"site": "Mn", "mean": 3.55, "tensor": [[3.31, -0.11, 0.03], [0.14, 3.43, 0.18], [-0.43, 0.21, 3.9]]}, {"site": "Cr", "mean": 3.31, "tensor": [[3.12, -0.2, -0.38], [0.1, 3.41, 0.01], [0.27, -0.33, 3.41]]}, {"site": "O1", "mean": -2.41, "tensor": [[-2.05, -0.25, 0.1], [-0.28, -1.77, -0.04], [0.1, -0.03, -3.41]]}, {"site": "O2", "mean": -2.44, "tensor": [[-2.63, 0.39, -0.02], [0.4, -2.66, 0.12], [0.01, 0.1, -2.03]]}, {"site": "O3", "mean": -2.42, "tensor": [[-2.45, -0.53, 0.18], [-0.47, -2.86, 0.22], [0.08, 0.13, -1.94]]}]}, "structure": {"cell": {"a": 5.291, "b": 5.679, "c": 9.047, "beta": 125.21}, "sites": [["Y", "4e", 0.2696, 0.0741, 0.7506], ["Mn", "2a", 0, 0, 0], ["Cr", "2d", 0.5, 0, 0.5], ["O", "4e", 0.1359, 0.0373, 0.2445], ["O", "4e", 0.2534, 0.6838, 0.0568], ["O", "4e", 0.3649, 0.1953, 0.0524]], "relaxed_in": "r²SCAN+U (U = 1.7 eV on Mn and 1 eV on Cr)", "starting_structure": "a calculated one from the Materials Project"}, "ground_state": {"method": "r²SCAN+U", "program": "dft", "energy_above_hull_meV_per_atom": 26, "magnetic_order": "antiferromagnetic"}, "notes_on_the_results": {"notes": ["Where the gap without exact exchange is narrow or closed, as it is here, HSE06's electronic permittivity can be far off.", "The remaining notes are on the crystal's structure and ground state.", "Another structure of this formula, one from the Materials Project in space group P2_1/c too but with its atoms arranged differently, lies 17 meV per atom below the crystal."]}, "run_times": {"this_property": ["HSE06 single point (40 atoms, 16 k-points, spin-polarised): 17 min on 16 vCPUs (AMD EPYC).", "HSE06 DFPT permittivity and Born charges with their ground state (40 atoms, 16 k-points, spin-polarised): 90 min on 32 vCPUs (AMD EPYC).", "Together these used 52 vCPU-hours."]}}